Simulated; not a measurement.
{"material": "GaN with P on 2.08% of the anion sites, stress-free", "wanted": "its permittivity, stiffness and piezoelectric constants", "series": ["Wurtzites with 1 P on anion sites, in a cell of 48 formula units, stress-free: the host changes", "GaN with n P on anion sites, in a cell of 48 formula units, stress-free: the number n changes"], "method": "Plane-wave PAW DFT in our DFT code, at 0 K, in a neutral periodic cell of 48 formula units, Ga48PN47, with a smooth cutoff centred at 570 eV (510 in HSE06). Structures were searched with the learned potential PET-MAD, and relaxed on the forces of r²SCAN+rVV10. Vacancies and guest anions are on the lowest sites that a search of the stress-free phase found. The cell's a and c are relaxed, and it keeps its hexagonal shape. Values in r²SCAN, PBEsol, LDA and HSE06 are each relaxed again in that functional, on its own lattice. Gaps are between the last filled and the first empty level on four k-points that include Γ, after a search for lower electronic states. Optical permittivities and Born charges are by perturbation theory, on k-points that our DFT code refines. The ions' harmonic response, the stiffness and the Berry phases are by finite differences on a shifted 2×2×2 k-mesh, and in HSE06 on those four points.", "definitions": "Permittivities are relative and at fixed strain, stiffnesses are at fixed field, and piezoelectric constants are the proper ones. All are those of one domain, with no part from moving walls, hopping defects or a change of phase. Axis 3 is c, from a cation to the anion that it bonds along c, and the tensors are averaged about it. d33f = e33/C33 and e31f = e31 − e33·C13/C33 are a clamped film's, kt² = e33²/(e33² + ε₀·ε33·C33), and the sound speed is the longitudinal one at open circuit. The effective polar frequency is that at which one vibration with all the Born charges' strength would give the ions' part of the permittivity. The shifts are means along axis 3, for a field or a strain along it, and linearity is tested only there. Coordinations are Hoppe's effective ones.", "known_errors": ["Mean errors of r²SCAN+rVV10 against measurements at room temperature, with marks that were set beforehand: undoped wurtzites' stiffness, 5% on 15 values (mark 10%); undoped wurtzites' piezoelectric constants, 17% on 6 values (mark 20%); undoped wurtzites' static permittivity, 8% on 5 values (mark 15%); d33 in wurtzite alloys other than AlScN, 57% on 4 values (mark 30%), which misses; their gain in d33, 37% on 6 changes with doping (mark 50%); wurtzites' optical permittivity, 12% on 11 values (mark 10%) and 37% on 5 changes with doping (mark 50%), which misses.", "For GaN alone, the sizes were off by these amounts: static permittivity +0 to +1% (2 values); stiffness −2 to +5% (5 values); optical permittivity +1% (1 value).", "Most alloys' measured values are films' or resonators', and laboratories differ by up to about half, so that error may not all be the method's. Strained films, GaN's piezoelectric constants and hosts other than AlN, GaN and ZnO weren't checked against measurements.", "Against denser k-meshes, in three alloys, the semilocal permittivities, stiffnesses and e33 moved by 0.2% at most, and the shears' e by under 2%.", "In 8 polar cells VASP, along our DFT code's patterns of shifts, differed on average by 12.6% in the ions' part of ε33, 1.2% in e33 and 0.3% in C33.", "In 12 nitride alloys, the standard deviation between two or three quasi-random arrangements was 0 to 8% in e33, 1 to 12% in d33f and 0 to 5% in ε33."], "phases": {"wurtzite": {"static_permittivity_33": {"r²SCAN+rVV10": 10.73, "r²SCAN": 10.82, "PBEsol": 11.42, "LDA": 10.92, "HSE06": 10.46}, "static_permittivity_11": {"r²SCAN+rVV10": 9.71, "r²SCAN": 9.77, "PBEsol": 10.3, "LDA": 9.9, "HSE06": 9.41}, "optical_permittivity_33": {"r²SCAN+rVV10": 5.68, "r²SCAN": 5.67, "PBEsol": 6.19, "LDA": 5.98, "HSE06": 5.34}, "optical_permittivity_11": {"r²SCAN+rVV10": 5.5, "r²SCAN": 5.5, "PBEsol": 5.99, "LDA": 5.79, "HSE06": 5.19}, "e33_C_per_m2": {"r²SCAN+rVV10": 0.75, "r²SCAN": 0.69, "PBEsol": 0.71, "LDA": 0.77, "HSE06": 0.73}, "e31_C_per_m2": {"r²SCAN+rVV10": -0.42, "r²SCAN": -0.39, "PBEsol": -0.41, "LDA": -0.44, "HSE06": -0.4}, "e15_C_per_m2": {"r²SCAN+rVV10": -0.3, "r²SCAN": -0.27, "PBEsol": -0.28, "LDA": -0.31, "HSE06": -0.28}, "d33_pm_per_V": {"r²SCAN+rVV10": 2.6, "r²SCAN": 2.3, "PBEsol": 2.6, "LDA": 2.6, "HSE06": 2.5}, "d31_pm_per_V": {"r²SCAN+rVV10": -1.4, "r²SCAN": -1.2, "PBEsol": -1.4, "LDA": -1.4, "HSE06": -1.3}, "d15_pm_per_V": {"r²SCAN+rVV10": -3.1, "r²SCAN": -2.8, "PBEsol": -3.1, "LDA": -3.3, "HSE06": -2.9}, "d33f_pm_per_V": {"r²SCAN+rVV10": 1.9, "r²SCAN": 1.76, "PBEsol": 1.91, "LDA": 1.93, "HSE06": 1.86}, "e31f_C_per_m2": {"r²SCAN+rVV10": -0.6, "r²SCAN": -0.55, "PBEsol": -0.58, "LDA": -0.63, "HSE06": -0.57}, "thickness_coupling_kt2_percent": {"r²SCAN+rVV10": 1.5, "r²SCAN": 1.2, "PBEsol": 1.3, "LDA": 1.5, "HSE06": 1.5}, "C33_GPa": {"r²SCAN+rVV10": 396, "r²SCAN": 391, "PBEsol": 374, "LDA": 401, "HSE06": 394}, "C11_GPa": {"r²SCAN+rVV10": 357, "r²SCAN": 354, "PBEsol": 336, "LDA": 358, "HSE06": 359}, "C12_GPa": {"r²SCAN+rVV10": 134, "r²SCAN": 129, "PBEsol": 125, "LDA": 135, "HSE06": 131}, "C13_GPa": {"r²SCAN+rVV10": 96, "r²SCAN": 92, "PBEsol": 91, "LDA": 98, "HSE06": 95}, "C44_GPa": {"r²SCAN+rVV10": 95, "r²SCAN": 96, "PBEsol": 89, "LDA": 94, "HSE06": 98}, "sound_speed_along_c_km_per_s": {"r²SCAN+rVV10": 8.12, "r²SCAN": 8.09, "PBEsol": 7.91, "LDA": 8.08, "HSE06": 8.12}, "gap_eV": {"r²SCAN+rVV10": 2.08, "r²SCAN": 2.08, "PBEsol": 1.61, "LDA": 1.82, "HSE06": 2.87}, "lattice_constants_A": {"r²SCAN+rVV10": [3.19, 5.199], "r²SCAN": [3.197, 5.209], "PBEsol": [3.196, 5.21], "LDA": [3.166, 5.164], "HSE06": [3.198, 5.202]}, "what_explains_them_in_r²SCAN+rVV10": {"c_over_a": 1.629, "mean_u": 0.3766, "least_and_most_buckling_of_a_column_A": [0.51, 0.66], "volume_per_cation_site_A3": 22.91, "density_g_per_cm3": 6.094, "by_element": {"Ga": {"coordination": 4.0, "bond_A": 1.95, "bader_charge_e": 1.65, "born_charge_11_33_e": [2.63, 2.77], "shift_against_N_pm_per_MV_per_cm": 0.23, "shift_against_N_pm_per_percent_of_strain": 0.83}, "N": {"coordination": 4.0, "bond_A": 1.948, "bader_charge_e": -1.66, "born_charge_11_33_e": [-2.66, -2.79]}, "P": {"coordination": 4.0, "bond_A": 2.203, "bader_charge_e": -1.11, "born_charge_11_33_e": [-1.54, -1.74], "shift_against_N_pm_per_MV_per_cm": 0.12, "shift_against_N_pm_per_percent_of_strain": -0.35}}, "vacancies'_and_guest_anions'_sites": [{"what": "P", "bonded_sites": ["Ga", "Ga", "Ga", "Ga"]}], "effective_polar_frequency_11_33_per_cm": [551, 528], "ions'_part_of_the_permittivity_33": {"linear": 5.06, "between fields of ±1 MV/cm": 5.06}, "with_the_ions_clamped": {"e33_C_per_m2": -0.87, "C33_GPa": 457}, "ions'_part_of_e33_C_per_m2": {"linear": 1.62, "between strains of ±0.5%": 1.62}}}}, "changes": {"from": "GaN, stress-free", "the wurtzite phase's static permittivity along c": {"r²SCAN+rVV10": 0.19, "r²SCAN": 0.19, "PBEsol": 0.23, "LDA": 0.22, "HSE06": 0.18, "methods_agree_on_the_sign": "yes"}, "the wurtzite phase's e33, in C/m²": {"r²SCAN+rVV10": -0.04, "r²SCAN": -0.04, "PBEsol": -0.04, "LDA": -0.04, "HSE06": -0.04, "methods_agree_on_the_sign": "yes"}, "the wurtzite phase's d33 with its plane clamped, in pm/V": {"r²SCAN+rVV10": -0.06, "r²SCAN": -0.06, "PBEsol": -0.05, "LDA": -0.05, "HSE06": -0.06, "methods_agree_on_the_sign": "too close to tell"}, "the wurtzite phase's thickness coupling kt², in %": {"r²SCAN+rVV10": -0.1, "r²SCAN": -0.2, "PBEsol": -0.2, "LDA": -0.2, "HSE06": -0.1, "methods_agree_on_the_sign": "too close to tell"}, "the wurtzite phase's C33, in GPa": {"r²SCAN+rVV10": -8, "r²SCAN": -8, "PBEsol": -8, "LDA": -8, "HSE06": -7, "methods_agree_on_the_sign": "yes"}}, "r²SCAN+rVV10_structure_of_the_wurtzite_phase": {"cell_A": [[9.571, 0.0, 0.0], [0.0, 11.051, 0.0], [0.0, 0.0, 10.397]], "fractional_positions": {"Ga": "0.0010 0.9998 0.0011; 0.1667 0.2501 0.0008; 0.0008 0.1662 0.2509; 0.1667 0.4166 0.2512; 0.0007 0.9997 0.5000; 0.1667 0.2499 0.5003; 0.0035 0.1632 0.7505; 0.1667 0.4164 0.7502; 0.0022 0.5010 0.0019; 0.1667 0.7495 0.0003; 0.0003 0.6670 0.2514; 0.1667 0.9160 0.2506; 0.9993 0.4992 0.4994; 0.1667 0.7493 0.5010; 0.9991 0.6664 0.7497; 0.1667 0.9140 0.7505; 0.3323 0.9998 0.0011; 0.4993 0.2470 0.0017; 0.3326 0.1662 0.2509; 0.4978 0.4153 0.2437; 0.3326 0.9997 0.5000; 0.4991 0.2503 0.4995; 0.3298 0.1633 0.7505; 0.4807 0.4060 0.7584; 0.3312 0.5010 0.0019; 0.4975 0.7522 0.0016; 0.3330 0.6670 0.2514; 0.4997 0.9175 0.2509; 0.3340 0.4992 0.4994; 0.5009 0.7507 0.4996; 0.3342 0.6664 0.7497; 0.4977 0.9214 0.7503; 0.6667 0.0002 0.0004; 0.8340 0.2470 0.0017; 0.6667 0.1661 0.2513; 0.8356 0.4153 0.2437; 0.6667 0.0006 0.5007; 0.8342 0.2503 0.4995; 0.6667 0.1677 0.7499; 0.8526 0.4060 0.7584; 0.6667 0.5002 0.9962; 0.8358 0.7522 0.0016; 0.6667 0.6694 0.2437; 0.8336 0.9175 0.2509; 0.6667 0.5000 0.4732; 0.8325 0.7507 0.4996; 0.6667 0.6882 0.7584; 0.8356 0.9214 0.7503", "N": "0.0006 0.9999 0.1890; 0.1667 0.2503 0.1888; 0.0006 0.1661 0.4386; 0.1667 0.4164 0.4387; 0.0031 0.9992 0.6879; 0.1667 0.2500 0.6886; 0.0012 0.1658 0.9387; 0.1667 0.4164 0.9384; 0.0018 0.5011 0.1885; 0.1667 0.7497 0.1888; 0.9994 0.6665 0.4396; 0.1667 0.9156 0.4385; 0.0046 0.4997 0.6879; 0.1667 0.7484 0.6888; 0.9998 0.6666 0.9381; 0.1667 0.9158 0.9389; 0.3327 0.9999 0.1890; 0.4998 0.2475 0.1884; 0.3327 0.1662 0.4386; 0.4961 0.4144 0.4301; 0.3302 0.9992 0.6879; 0.4953 0.2442 0.6883; 0.3321 0.1658 0.9387; 0.4959 0.4142 0.9446; 0.3315 0.5011 0.1885; 0.4977 0.7515 0.1883; 0.3339 0.6665 0.4396; 0.5000 0.9176 0.4387; 0.3287 0.4997 0.6879; 0.4967 0.7568 0.6883; 0.3335 0.6667 0.9381; 0.4994 0.9182 0.9386; 0.6667 0.9998 0.1887; 0.8335 0.2474 0.1884; 0.6667 0.1673 0.4395; 0.8372 0.4144 0.4301; 0.6667 0.0012 0.6889; 0.8380 0.2442 0.6883; 0.6667 0.1667 0.9381; 0.8374 0.4142 0.9446; 0.6667 0.5002 0.1860; 0.8356 0.7515 0.1883; 0.6667 0.6710 0.4303; 0.8334 0.9176 0.4387; 0.8366 0.7568 0.6883; 0.6667 0.6715 0.9445; 0.8339 0.9182 0.9386", "P": "0.6667 0.5007 0.6862"}}, "run_times": ["one phase's search with PET-MAD, and its r²SCAN+rVV10 relaxations in our DFT code, 2 runs (96 atoms): 162 to 517 s each on 8 vCPUs (Intel Xeon).", "r²SCAN+rVV10 relaxations and responses to fields and strains, for 1 phase, in our DFT code (96 atoms): 3,572 s on 16 vCPUs (AMD EPYC).", "the phases relaxed again in r²SCAN, in our DFT code, with steps from PET-MAD (96 atoms): 65 s on 8 vCPUs (Intel Xeon).", "r²SCAN relaxations and responses to fields and strains, for 1 phase, in our DFT code (96 atoms): 78 s on one H100.", "the phases relaxed again in PBEsol, in our DFT code, with steps from PET-MAD (96 atoms): 147 s on 8 vCPUs (Intel Xeon).", "PBEsol relaxations and responses to fields and strains, for 1 phase, in our DFT code (96 atoms): 65 s on one H100.", "the phases relaxed again in LDA, in our DFT code, with steps from PET-MAD (96 atoms): 46 s on 8 vCPUs (Intel Xeon).", "LDA relaxations and responses to fields and strains, for 1 phase, in our DFT code (96 atoms): 58 s on one H100.", "HSE06 relaxations and responses to fields and strains, for 1 phase, in our DFT code (96 atoms): 15,396 s on 16 vCPUs (Intel Xeon)."]}